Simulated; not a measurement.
{"formula": "SrNbO2N", "space_group": "Ima2", "property": "relaxed structure and formation energy", "method": {"name": "r²SCAN", "program": "dft", "known_error": "On oxides and halides in our tests, it missed measured formation enthalpies by 0.07 eV per atom and volumes by 1% on average. Its competing phases and elements may have used one too. Put on one zero, their energies agreed within 0.13 meV per atom in nine of ten, but about one magnetic run in fifty ended in another state."}, "notes": ["The hull is built from a list of measured and predicted phases of these elements, in the same method. Most of those were relaxed by a learned potential and then loosely by DFT, which in a few left the potential's cell as it was.", "In our tests the cohesive energies of 22 transition metals missed by 0.4 eV per atom on average, and a compound carries its elements' errors in proportion.", "A label such as O1 counts that element's sites, in the structure's order.", "The formation energy is relative to fcc Sr (ferromagnetic in r²SCAN, unlike the real metal; the moments lower that metal by about 8 meV per Sr atom), bcc Nb, O₂ molecules and N₂ molecules.", "The gap in r²SCAN is typically 20 to 30% too narrow, by our tests."], "caution": "Some of these results are doubtful; see the notes after them.", "values": {"formation_energy_eV_per_atom": -2.554, "energy_above_hull_meV_per_atom": 0, "cohesive_energy_eV_per_atom": 6.29, "band_gap_eV": 1.89, "gap_is_direct": false, "least_direct_gap_eV": 1.9, "density_g_per_cm3": 5.59, "volume_Å3_per_atom": 13.45, "magnetic_order": "none", "dimensions_of_bonding": 3, "is_polar": true, "nearest_neighbours_Å": {"Nb–N": 1.84, "Nb–O": 1.95, "Sr–O": 2.57}, "neighbours": {"Sr": "8 O at 2.57 to 3.21 Å and 4 N (2 at 2.82 and 2 at 2.92 Å) [SrO₈N₄ cuboctahedron]", "Nb": "2 N at 1.84 and 2.16 Å and 4 O (1 at 1.95, 2 at 2.02 and 1 at 2.36 Å) [NbN₂O₄ octahedron, uneven bonds, angles 80 to 101°]", "O1": "2 Nb at 2.02 Å (164° apart) and 4 Sr (1 at 2.63, 2 at 2.90 and 1 at 3.20 Å)", "O2": "2 Nb at 1.95 and 2.36 Å and 4 Sr (2 at 2.57 and 2 at 3.21 Å)", "N": "2 Nb at 1.84 and 2.16 Å (176° apart) and 4 Sr (2 at 2.82 and 2 at 2.92 Å)"}, "shortest_distances_of_other_pairs_Å": {"Sr–Nb": 3.45, "Nb–Nb": 3.99, "Sr–Sr": 4.0}, "lowest_mixture_of_other_formulas": [{"formula": "Sr2NbO3N", "space_group": "Cmcm", "share_of_atoms": 0.467, "formation_energy_eV_per_atom": -2.696, "structure_is_from": "OQMD"}, {"formula": "Sr5Nb4O15", "space_group": "P-3c1", "share_of_atoms": 0.32, "formation_energy_eV_per_atom": -3.215, "structure_is_from": "the Materials Project"}, {"formula": "Nb3N5", "space_group": "Cmcm", "share_of_atoms": 0.213, "formation_energy_eV_per_atom": -1.075, "structure_is_from": "the Materials Project"}], "energy_above_that_mixture_meV_per_atom": -38}, "measured": ["Measured on SrNbO2N (alloy, I4/mcm): band gap 1.9 eV (optical absorption edge).", "Measured on SrNbO2N (phase not stated): band gap 1.8 eV.", "Measured on SrNbO2N (perovskite, I4/mcm): band gap 1.8 eV (powder, UV-vis diffuse reflectance spectroscopy).", "Measured on SrNbO2N (perovskite): optical gap 1.8 eV."], "structure": {"cell": {"a": 7.995, "b": 5.768, "c": 5.832}, "sites": [["Sr", "4a", 0, 0, 0], ["Nb", "4b", 0.25, 0.0134, 0.5003], ["O", "4a", 0, 0, 0.4517], ["O", "4b", 0.25, 0.7204, 0.6688], ["N", "4b", 0.25, 0.2218, 0.7397]], "relaxed_in": "r²SCAN", "before_relaxation": {"source": "a calculated one from the Open Quantum Materials Database", "space_group": "Ima2", "cell": {"a": 8.082, "b": 5.76, "c": 5.799}, "sites": [["Sr", "4a", 0, 0, 0], ["Nb", "4b", 0.25, 0.0119, 0.5004], ["O", "4a", 0, 0, 0.457], ["O", "4b", 0.25, 0.7092, 0.665], ["N", "4b", 0.25, 0.2166, 0.7504]]}}, "notes_on_the_results": {"notes": ["A learned potential took the relaxation's first steps, and DFT finished it. Its relaxation looked for no distortion of lower symmetry, except any that an order of spins or orbitals brings. A separate calculation of its harmonic phonons, in the same method, gave an imaginary mode. That may mean that the crystal would distort at 0 K. These values are for the structure as given.", "Through its 8 O and 4 N, Sr shares faces with 6 Sr and 8 Nb, and corners with 12 Sr. Through its 4 O and 2 N, Nb shares faces with 8 Sr, and corners with 6 Nb (Nb–N/O–Nb 155 to 176°).", "Another structure of this formula, one from the Materials Project in space group P4/mmm, lies 82 meV per atom above the crystal.", "The relaxed crystal is itself among the listed phases, one from OQMD.", "No moments survive from a start with parallel spins.", "The band gap is indirect, from a point near k = (0.05, 0.14, 0) to Γ. At their nearest, the two edges' k-points lie 0.16 Å⁻¹ apart. The least direct gap lies at Γ. Here k is in the reciprocal axes of the conventional cell."]}, "run_times": {"relaxation_and_ground_state": ["The learned potential PET-MAD, first guess at the structure, which DFT may not use (10 atoms): 12 s on 4 vCPUs (Intel Xeon).", "r²SCAN single point, 2 runs (10 atoms): 14 s (4×4×4 k-mesh, spin-polarised) and 19 s (300 k-points) on 4 vCPUs (AMD EPYC).", "r²SCAN relaxation (10 atoms, 4×4×4 k-mesh, 7 steps): 18 s on 4 vCPUs (AMD EPYC).", "r²SCAN single point with band energies, 2 runs (10 atoms, 4×4×4 k-mesh): 10 s (bands at 15 k-points) and 17 s (bands at 93 k-points) on 4 vCPUs (AMD EPYC).", "Together these used 6.0 vCPU-minutes."]}}